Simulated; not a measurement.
{"formula": "Li3La2PaSe6", "space_group": "C2/m", "property": "relaxed structure and formation energy", "method": {"name": "r²SCAN+rVV10", "program": "dft", "known_error": "On compounds of Pa to Cm in our tests, with or without rVV10, it missed over 50 measured formation enthalpies by 0.07 to 0.08 eV per atom and 147 volumes by 2.2% on average. Its competing phases and elements may have used any of our builds. Put on one zero, their energies agreed within 0.13 meV per atom in nine of ten, but about one magnetic run in fifty ended in another state."}, "notes": ["A learned potential took the relaxation's first steps, and DFT finished it. No distortion of lower symmetry was looked for, except any that an order of spins or orbitals brings, so the crystal may be unstable against one.", "The values with spin–orbit coupling rest on a further run, with no atom moved and the spins started along c. All the others leave it out. With Pa to Cm we haven't tested the coupling's effect on the formation energy against measurement, and it can differ much between functionals and between programs.", "The hull is built from a list of measured and predicted phases of these elements, in the same method. Most of those were relaxed by a learned potential and then loosely by DFT, which in a few left the potential's cell as it was.", "In our tests the cohesive energies of Th to Cm missed by up to 1 eV per atom.", "The states at the Fermi level are averaged over about 0.1 eV.", "A label such as Li1 counts that element's sites, in the structure's order.", "The formation energy is relative to bcc Li, double hcp La, tetragonal Pa and trigonal Se.", "Our list of phases has no other structure of this formula, so none was compared.", "Few compounds of Pa have been made, so a missing competing phase is likelier than usual.", "A partly filled 5f shell has several states in r²SCAN, and a calculation can end in one that is up to 0.1 eV per atom above the lowest, with another gap and another ranking of the magnetic orders.", "The moments on protactinium are the spins alone, without the orbital moment, which opposes the spin and is usually as large or larger. The real moments on protactinium, and their order, may be quite different, or they may vanish.", "Protactinium has no stable isotope, so this crystal is radioactive.", "r²SCAN puts the filled 5f levels of protactinium too high and the empty ones too low, which can close a gap.", "r²SCAN+rVV10 can give a metal moments that are too large, or that the real one lacks, and can choose the wrong order."], "structure": {"cell": {"a": 7.279, "b": 12.622, "c": 6.91, "beta": 110.48}, "sites": [["Li", "2a", 0, 0, 0], ["Li", "4g", 0, 0.3395, 0], ["La", "4h", 0, 0.1674, 0.5], ["Pa", "2d", 0, 0.5, 0.5], ["Se", "4i", 0.2648, 0, 0.7605], ["Se", "8j", 0.249, 0.3397, 0.7659]], "relaxed_in": "r²SCAN+rVV10", "before_relaxation": {"source": "a calculated one from the Alexandria database", "space_group": "C2/m", "cell": {"a": 7.293, "b": 12.653, "c": 6.962, "beta": 110.38}, "sites": [["Li", "2a", 0, 0, 0], ["Li", "4g", 0, 0.3401, 0], ["La", "4h", 0, 0.1678, 0.5], ["Pa", "2d", 0, 0.5, 0.5], ["Se", "4i", 0.2658, 0, 0.7588], ["Se", "8j", 0.2477, 0.3407, 0.7647]]}}, "values": {"formation_energy_eV_per_atom": -1.781, "energy_above_hull_meV_per_atom": 66, "cohesive_energy_eV_per_atom": 4.81, "band_gap_eV": 0.0, "states_at_fermi_level_per_eV_per_atom": 0.48, "unenhanced_sommerfeld_coefficient_mJ_per_K2_per_mol_of_atoms": 1.13, "density_g_per_cm3": 5.6, "volume_Å3_per_atom": 24.78, "magnetic_order": "antiferromagnetic", "kind_of_order_is_decided_in_this_method": true, "net_moment_μB_per_formula_unit": 0.0, "formation_energy_with_spin_orbit_eV_per_atom": -1.78, "band_gap_with_spin_orbit_eV": 0.0, "states_at_fermi_level_with_spin_orbit_per_eV_per_atom": 0.53, "dimensions_of_bonding": 3, "is_polar": false, "nearest_neighbours_Å": {"Li–Se": 2.79, "Pa–Se": 2.89, "La–Se": 3.0}, "neighbours": {"Li1": "6 Se (4 at 2.83 and 2 at 2.95 Å) [LiSe₆ octahedron, angles 84 to 96°]", "Li2": "6 Se (2 at 2.79, 2 at 2.82 and 2 at 3.00 Å) [LiSe₆ octahedron, angles 82 to 95°]", "La": "6 Se (2 at 3.00 and 4 at 3.01 Å) [LaSe₆ octahedron]", "Pa": "6 Se (2 at 2.89 and 4 at 2.90 Å) [PaSe₆ octahedron]", "Se1": "3 Li (2 at 2.79 and 1 at 2.95 Å), 1 Pa at 2.89 Å and 2 La at 3.00 Å", "Se2": "3 Li (1 at 2.82, 1 at 2.83 and 1 at 3.00 Å), 1 Pa at 2.90 Å and 2 La at 3.01 Å"}, "lowest_mixture_of_other_formulas": [{"formula": "Li2Se", "space_group": "Fm-3m", "share_of_atoms": 0.375, "formation_energy_eV_per_atom": -1.42, "structure_is_from": "the Materials Project"}, {"formula": "La2PaSe5", "space_group": "Pnma", "share_of_atoms": 0.333, "formation_energy_eV_per_atom": -2.133, "structure_is_by_analogy": true}, {"formula": "La2Se3", "space_group": "Pnma", "share_of_atoms": 0.208, "formation_energy_eV_per_atom": -2.356, "structure_is_by_analogy": true}, {"formula": "PaSe", "space_group": "C2/m", "share_of_atoms": 0.083, "formation_energy_eV_per_atom": -1.358, "structure_is_by_analogy": true}], "energy_above_that_mixture_meV_per_atom": 66}, "notes_on_the_results": {"notes": ["Through its 6 Se, each Li shares edges with 6 Li, 4 La and 2 Pa, and corners with 4 La and 2 Pa. Through its 6 Se, La shares edges with 6 Li, 3 La and 3 Pa, and corners with 6 Li. Through its 6 Se, Pa shares edges with 6 Li and 6 La, and corners with 6 Li."]}, "run_times": {"relaxation_and_ground_state": ["The learned potential PET-MAD, first guess at the structure, which DFT may not use (12 atoms): 12 s on 4 vCPUs (Intel Xeon).", "r²SCAN+rVV10 single point (12 atoms, 36 k-points, spin-polarised): 36 s on 4 vCPUs (Intel Xeon).", "r²SCAN+rVV10 single point, 13 runs: from 7 s (12 atoms, 192 k-points, spin-polarised, light settings) to 73 s (24 atoms, 144 k-points, spin-polarised) on 16 vCPUs, summing to 7.5 min.", "r²SCAN+rVV10 relaxation, 2 runs (spin-polarised): 34 s (24 atoms, 80 k-points, 4 steps) and 56 s (12 atoms, 135 k-points, 6 steps) on 16 vCPUs.", "r²SCAN+rVV10 single point with band energies (24 atoms, 144 k-points, bands at 232 k-points, spin-polarised): 5.5 min on 16 vCPUs (Intel Xeon).", "r²SCAN+rVV10 single point with density of states (24 atoms, 32 k-points, 256-point k-mesh for the density of states, spin-polarised): 1.8 min on 16 vCPUs (Intel Xeon).", "r²SCAN+rVV10+SOC single point with density of states (24 atoms, 32 k-points, 256-point k-mesh for the density of states): 3.3 min on 16 vCPUs (Intel Xeon).", "Together these used 5.3 vCPU-hours."]}}